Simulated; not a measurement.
{"formula": "P", "space_group": "P-3m1", "property": "Seebeck coefficient against doping and temperature", "of": {"carriers": "electrons"}, "method": {"name": "Boltzmann equation at a constant relaxation time, on r²SCAN's bands with spin–orbit coupling and without rVV10", "program": "The DFT code and BoltzTraP2 26.3.1", "known_error": "In our tests on 18 doped crystals with gaps under 1 eV in r²SCAN, it missed 76 measured coefficients by 24 μV/K in the median, and nine in ten by under 100."}, "notes": ["BoltzTraP2 interpolated the bands from 796 k-points that symmetry leaves distinct, and misses further points near the edges by about 10 meV.", "The undoped values hang on the gap, and the coefficient above all on the assumption that electrons and holes have the same relaxation time. At 300 K they hold only for a perfect crystal, since a real one's defects can outnumber so few carriers.", "Each mass is that of one parabolic band with as many electrons and the same conductivity or Seebeck coefficient. Those are of the electrons alone, and count the undoped crystal's own among them.", "The values without an axis are for grains of all orientations side by side.", "While one sign of carrier conducts, the coefficient depends on how the relaxation time changes with energy, and not on its length. The second set of values has scattering in proportion to the density of states, which in doped crystals missed measurements by more, nearly always falling short, and sometimes had the wrong sign.", "Doping only moves the Fermi level in the static crystal's bands, which is crude at 10²¹ per cm³. Phonon drag and polarons are left out, and whether the crystal can be so doped or so heated isn't calculated."], "caution": "Some of these results are doubtful; see the notes after them.", "structure": {"cell": {"a": 3.27, "c": 4.658}, "sites": [["P", "2d", "1/3", "2/3", 0.1317]], "relaxed_in": "r²SCAN+rVV10", "starting_structure": "a calculated one from the Alexandria database"}, "values": {"net_doping_per_cm3": [1e+18, 1e+19, 1e+20, 1e+21], "seebeck_coefficient_microvolt_per_K": {"300 K": [-513, -320, -144, -54], "600 K": [-195, -349, -239, -101], "900 K": [-139, -187, -278, -140]}, "seebeck_coefficient_with_scattering_by_density_of_states_microvolt_per_K": {"300 K": [-457, -264, -92, -32], "600 K": [-186, -291, -165, -58], "900 K": [-77, -119, -198, -86]}, "seebeck_coefficient_by_axis_microvolt_per_K": {"a": {"300 K": [-516, -320, -144, -54], "600 K": [-431, -405, -240, -102], "900 K": [-347, -353, -296, -142]}, "c": {"300 K": [-499, -318, -143, -52], "600 K": [238, -99, -232, -95], "900 K": [204, 162, -174, -127]}}, "conductivity_over_relaxation_time_1e18_per_ohm_m_s": {"300 K": [0.1, 1.0, 9.8, 80], "600 K": [0.63, 1.1, 9.1, 80], "900 K": [3.2, 3.4, 9.2, 79]}, "conductivity_over_relaxation_time_by_axis_1e18_per_ohm_m_s": {"a": {"300 K": [0.13, 1.3, 13, 100], "600 K": [0.61, 1.4, 12, 100], "900 K": [3.0, 3.5, 12, 100]}, "c": {"300 K": [0.041, 0.41, 3.9, 32], "600 K": [0.66, 0.63, 3.6, 31], "900 K": [3.6, 3.3, 4.1, 30]}}, "undoped_seebeck_coefficient_microvolt_per_K": {"300 K": -241, "600 K": -155, "900 K": -133}, "undoped_seebeck_coefficient_with_scattering_by_density_of_states_microvolt_per_K": {"300 K": -392, "600 K": -154, "900 K": -71}, "undoped_seebeck_coefficient_by_axis_microvolt_per_K": {"a": {"300 K": -689, "600 K": -426, "900 K": -346}, "c": {"300 K": 446, "600 K": 271, "900 K": 208}}, "undoped_conductivity_over_relaxation_time_1e18_per_ohm_m_s": {"300 K": 0.0078, "600 K": 0.6, "900 K": 3.2}, "undoped_conductivity_over_relaxation_time_by_axis_1e18_per_ohm_m_s": {"a": {"300 K": 0.0071, "600 K": 0.55, "900 K": 2.9}, "c": {"300 K": 0.0093, "600 K": 0.7, "900 K": 3.7}}, "undoped_carriers_of_each_sign_per_cm3": {"300 K": 5.2e+16, "600 K": 4.2e+18, "900 K": 2.4e+19}, "fermi_level_above_the_conduction_band_bottom_eV": {"300 K": [-0.09, -0.03, 0.06, 0.24], "600 K": [-0.16, -0.11, 0.01, 0.22], "900 K": [-0.17, -0.15, -0.04, 0.2]}, "conductivity_mass_in_electron_masses": {"300 K": [0.28, 0.28, 0.29, 0.35], "600 K": [0.3, 0.3, 0.31, 0.35], "900 K": [0.33, 0.33, 0.33, 0.36]}, "seebeck_mass_in_electron_masses": {"300 K": [1.2, 1.2, 1.2, 1.8], "600 K": [1.4, 1.4, 1.4, 1.8], "900 K": [1.6, 1.6, 1.6, 1.8]}, "highest_power_factor_over_relaxation_time_1e10_W_per_m_K2_s": {"300 K": 24, "600 K": 81, "900 K": 150}, "doping_at_that_power_factor_per_cm3": {"300 K": 7e+20, "600 K": 1e+21, "900 K": 1e+21}, "seebeck_coefficient_at_that_power_factor_microvolt_per_K": {"300 K": -65, "600 K": -101, "900 K": -140}, "with_a_coefficient_of_at_least_100_microvolt_per_K": {"highest_power_factor_over_relaxation_time_1e10_W_per_m_K2_s": {"300 K": 22}, "doping_at_that_power_factor_per_cm3": {"300 K": 2e+20}, "seebeck_coefficient_at_that_power_factor_microvolt_per_K": {"300 K": -101}}, "gap_of_these_bands_eV": 0.36}, "ground_state": {"method": "r²SCAN+rVV10", "program": "dft", "energy_above_hull_meV_per_atom": 53, "magnetic_order": "none"}, "notes_on_the_results": {"notes": ["The undoped crystal's own electrons and holes change the coefficient by 10 μV/K or more up to 10¹⁹ per cm³ at 600 K and up to 10²⁰ at 900 K, and the second set's often at heavier doping and lower temperature too. Those values hang on the gap, and on giving electrons and holes the same relaxation time. r²SCAN usually makes a gap too narrow. HSE06 gives these bands a gap of 0.81 eV.", "The bands have a gap of 0.36 eV, against a gap of 0.35 eV without spin–orbit coupling.", "Within 0.3 eV of their bottom, the conduction bands have minima at a point near k = (0, 0.38, 0.11) (2 valleys), at a point near k = (0, 0.38, 0.11) (4 valleys) and at a point near k = (0.33, 0.31, 0.48) (2 valleys, 0.14 eV higher). Here k is in the reciprocal axes of the conventional cell. Valleys with a barrier of under 15 meV between them count as one.", "The highest power factor is sought among the dopings of 10¹⁷ to 10²¹ per cm³ that give the coefficient the carriers' own sign, and leave the Fermi level within 0.5 eV of the gap. At 600 and 900 K it is still rising at one of those limits. At 300 K its coefficient is under 100 μV/K in size, so the carriers' own conduction of heat would leave a poor thermoelectric.", "The remaining notes are on the crystal's structure and ground state.", "The crystal's relaxation began in space group C2/m with 2 atoms in the primitive cell, and ended within 0.03 Å of the higher symmetry of space group P-3m1.", "The crystal lies 53 meV per atom above another structure of this formula, in space group P2/c.", "In r²SCAN+rVV10, a gap as narrow as this crystal's is often half the real one, or less."]}, "run_times": {"this_property": ["r²SCAN single point, 2 runs (2 atoms): 4 s (196 k-points) and 7 s (972 k-points) on 4 vCPUs (AMD EPYC).", "r²SCAN single point with band energies, 3 runs (2 atoms, 480 k-points): from 5 s (bands at 76 k-points) to 10 s (bands at 692 k-points) on 4 vCPUs (AMD EPYC), summing to 21 s.", "r²SCAN+SOC single point with band energies, 3 runs (2 atoms, 400 k-points): from 22 s (bands at 266 k-points) to 27 s (bands at 308 k-points) on 4 vCPUs (Intel Xeon), summing to 76 s.", "BoltzTraP2, band interpolation and Boltzmann transport (2 atoms, 2 bands, 796 irreducible k-points): 20 s on 4 vCPUs (AMD EPYC).", "BoltzTraP2, band interpolation and search for valleys (2 atoms, 2 bands, 796 irreducible k-points): 19 s on 4 vCPUs (AMD EPYC).", "Together these used 9.8 vCPU-minutes."]}}